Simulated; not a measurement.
{"formula": "YCuO3", "space_group": "Pbcm", "property": "Bader charges", "method": {"name": "r²SCAN, with Bader's analysis of the density", "program": "our DFT code", "known_error": "In our tests on over 100 crystals, our DFT code's and VASP's mean charges of an element differed by 0.01 e in the median, and by about 0.3 e at most, in perchlorates, where our DFT code's match a calculation with all the electrons."}, "notes": ["Sites are numbered by element in the order of the structure's list, and are given only where an element's atoms differ by 0.05 e or more.", "A Bader charge is not an oxidation state: in a salt it's usually smaller, and in an alloy it also counts how the atoms share the space.", "Our own script averages the atoms' charges, and gives any maximum of the density on a bond between two like atoms of a non-metal or metalloid to those atoms.", "The remaining notes are on the crystal's structure and ground state.", "In our tests on oxides and fluorides of Cu or Ag that is beyond divalent, the gap in r²SCAN was typically 45 to 65% narrower than HSE06's, which may itself be too wide."], "caution": "The crystal's structure or ground state is in some doubt; see the notes after the results.", "values": {"mean_charges_e": {"Y": 2.28, "Cu": 1.25, "O": -1.18}, "charges_of_unlike_sites_e": {"O1": -1.09, "O2": -1.22}, "mean_basin_volumes_Å3": {"Y": 12.0, "Cu": 10.6, "O": 12.6}}, "structure": {"cell": {"a": 3.749, "b": 12.205, "c": 5.274}, "sites": [["Y", "4d", 0.2439, 0.0823, 0.25], ["Cu", "4d", 0.4154, 0.8266, 0.25], ["O", "4c", 0.3446, 0.25, 0], ["O", "8e", 0.2454, 0.5815, 0.5113]], "relaxed_in": "r²SCAN", "starting_structure": "a calculated one from the Alexandria database"}, "ground_state": {"method": "r²SCAN", "program": "our DFT code", "energy_above_hull_meV_per_atom": 8, "magnetic_order": "none"}, "notes_on_the_results": {"notes": ["The remaining notes are on the crystal's structure and ground state.", "Only estimates put some other structures of this formula higher, so one may still be lower. They rest partly on a stored DFT result in our DFT code's r²SCAN+rVV10, shifted by a fit to the scale of our DFT code's r²SCAN, and partly on structures that a learned potential relaxed, and DFT didn't."]}, "run_times": {"this_property": ["Our DFT code, r²SCAN single point with Bader charges (20 atoms, 180 k-points): 44 s on 4 vCPUs (AMD EPYC)."]}}